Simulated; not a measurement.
{"formula": "Ag5Au6Ga", "space_group": "Cmmm", "property": "Bader charges", "method": {"name": "r²SCAN, with Bader's analysis of the density", "program": "our DFT code", "known_error": "In our tests on over 100 crystals, our DFT code's and VASP's mean charges of an element differed by 0.01 e in the median, and by about 0.3 e at most, in perchlorates, where our DFT code's match a calculation with all the electrons."}, "notes": ["A Bader charge is not an oxidation state: in a salt it's usually smaller, and in an alloy it also counts how the atoms share the space.", "Our own script averages the atoms' charges, and gives any maximum of the density on a bond between two like atoms of a non-metal or metalloid to those atoms.", "Electrons between the atoms, as in an electride, count as an atom's unless the density has a maximum there.", "The values leave out spin–orbit coupling."], "structure": {"cell": {"a": 4.09, "b": 12.338, "c": 8.205}, "sites": [["Ag", "2a", 0, 0, 0], ["Ag", "4i", 0, 0.334, 0], ["Ag", "4j", 0, 0.3334, 0.5], ["Au", "4l", 0, 0.5, 0.2573], ["Au", "8n", 0, 0.1657, 0.252], ["Ga", "2d", 0, 0, 0.5]], "relaxed_in": "r²SCAN", "starting_structure": "a calculated one from the Alexandria database"}, "values": {"mean_charges_e": {"Ag": 0.2, "Au": -0.27, "Ga": 0.61}, "mean_basin_volumes_Å3": {"Ag": 15.8, "Au": 19.1, "Ga": 13.5}}, "ground_state": {"method": "r²SCAN", "program": "our DFT code", "energy_above_hull_meV_per_atom": 27, "magnetic_order": "none"}, "notes_on_the_results": {"notes": ["The remaining notes are on the crystal's structure and ground state.", "The crystal's relaxation began in space group P2/m with 12 atoms in the primitive cell, and ended within 0.03 Å of the higher symmetry of space group Cmmm."]}, "run_times": {"this_property": ["Our DFT code, r²SCAN single point with Bader charges (12 atoms, 432 k-points): 13 s on 16 vCPUs (AMD EPYC)."]}}